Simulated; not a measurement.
{"formula": "MgNiB4", "space_group": "Pbam", "property": "plasma frequency and Fermi velocity", "method": {"name": "r²SCAN", "program": "The DFT code and BoltzTraP2 26.3.1", "known_error": "In our tests on 28 metals, its plasma frequencies missed the measured ones by 13% in the median and were mostly too high, most of all in the magnets Fe and FeSn, at 1.7 and 2.6 times the measured."}, "notes": ["BoltzTraP2 interpolated the bands from 444 irreducible k-points. The sums over the Fermi surface are at 300 K, without spin–orbit coupling. The plasma frequency is Drude's, unscreened. All electrons are taken to have one mean free path λ, which isn't calculated. Correlations that make electrons heavier are left out."], "values": {"plasma_frequency_eV": 3.03, "rms_fermi_velocity_1e5_m_per_s": 3.13, "resistivity_times_mean_free_path_1e-16_ohm_m2": 18.8, "lowest_plasma_frequency_eV": 2.58, "highest_plasma_frequency_eV": 3.36, "resistivity_times_mean_free_path_along_best_axis_1e-16_ohm_m2": 16.5, "resistivity_times_mean_free_path_along_worst_axis_1e-16_ohm_m2": 24.7}, "structure": {"cell": {"a": 5.8, "b": 11.153, "c": 3.196}, "sites": [["Mg", "4g", 0.1272, 0.1512, 0], ["Ni", "4g", 0.1387, 0.4108, 0], ["B", "4h", 0.0136, 0.6948, 0.5], ["B", "4h", 0.1143, 0.5504, 0.5], ["B", "4h", 0.1372, 0.9706, 0.5], ["B", "4h", 0.2084, 0.8145, 0.5]], "relaxed_in": "r²SCAN", "starting_structure": "a calculated one from the Open Quantum Materials Database"}, "ground_state": {"method": "r²SCAN", "program": "dft", "energy_above_hull_meV_per_atom": 61, "magnetic_order": "none"}, "notes_on_the_results": {"notes": ["The plasma frequency is 3.36 eV along c, 3.08 along b and 2.58 along a, with a root mean square of 3.03. On their own k-mesh, these sums have 0.31 states per eV and atom at the Fermi level.", "The resistivity times λ is 16.5 × 10⁻¹⁶ Ω m² along b, 17.1 along c and 24.7 along a, with a harmonic mean of 18.8."]}, "run_times": {"this_property": ["r²SCAN single point with band energies, 5 runs (24 atoms, 216 k-points): from 12 s to 59 s (both of those: bands at 320 k-points) on 16 vCPUs, summing to 2.2 min.", "BoltzTraP2, band interpolation and Boltzmann transport, 3 runs (24 atoms, 8 bands): from 3 s (78 irreducible k-points) to 6 s (184 irreducible k-points) on 4 vCPUs (Intel Xeon), summing to 14 s.", "Together these used 36 vCPU-minutes."]}}